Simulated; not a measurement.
{"formula": "ZnIn2S4", "space_group": "P6_3mc", "property": "spin–orbit splittings at the band edges", "method": {"name": "r²SCAN with spin–orbit coupling", "program": "dft", "known_error": "In our tests on 11 semiconductors with no atom heavier than tellurium, r²SCAN's split-off energies were typically 5% under the measured ones (in Carrier and Wei, arXiv:cond-mat/0403409), while its gaps are usually too narrow, and its spin splittings have had only one test against measurement (Sakano et al., arXiv:1205.3005)."}, "notes": ["The bands, and so the gap, were made self-consistent with spin–orbit coupling, with no atom moved.", "The remaining notes are on the crystal's structure and ground state.", "A real form can lie above another if it is made at high pressure or temperature. DFT can also misrank two forms, as r²SCAN puts rutile above anatase, and hcp Co above bcc."], "caution": "The crystal's structure or ground state is in some doubt; see the notes after the results.", "structure": {"cell": {"a": 3.875, "c": 24.458}, "sites": [["Zn", "2a", 0, 0, 0], ["In", "2b", "1/3", "2/3", 0.1562], ["In", "2b", "1/3", "2/3", 0.8187], ["S", "2a", 0, 0, 0.1051], ["S", "2a", 0, 0, 0.3619], ["S", "2b", "1/3", "2/3", 0.7189], ["S", "2b", "1/3", "2/3", 0.9791]], "relaxed_in": "r²SCAN+rVV10", "starting_structure": "a measured one from the Crystallography Open Database"}, "values": {"r²SCAN_gap_without_the_coupling_eV": 0.55, "r²SCAN_gap_with_the_coupling_eV": 0.54, "valence_top_at": "Γ", "conduction_bottom_at": "Γ", "valence_spin_splitting_meV": 0, "conduction_spin_splitting_meV": 0, "conduction_spin_splitting_coefficient_α_eV_Å": "under 0.05"}, "measured": ["Measured: band gap 2.29 eV (hexagonal layered, powder, UV-Vis diffuse reflectance).", "Measured: band gap 2.46 eV (powder, diffuse reflectance)."], "ground_state": {"method": "r²SCAN+rVV10", "program": "dft", "energy_above_hull_meV_per_atom": 79, "magnetic_order": "none"}, "notes_on_the_results": {"notes": ["Without the coupling, neither edge is a threefold level that lies clear of the other bands, so no split-off energy is given.", "Spins at the valence edge: the band's two branches lie within 1 meV of each other. At Γ the level is fourfold, or nearly, so no one linear coefficient describes it.", "Spins at the conduction edge: the band's two branches lie within 1 meV of each other. Near Γ they have no splitting that is linear in k, or one with a coefficient under 0.05 eV Å. The fit gives about 0.010, which is too small to be resolved here.", "The remaining notes are on the crystal's structure and ground state.", "The crystal's relaxation moved far from the starting structure.", "The crystal lies 79 meV per atom above another structure of this formula, one from the Materials Project in space group Fd-3m.", "At its size, the gap in r²SCAN+rVV10 is typically 20 to 40% too narrow, by our tests, and can be under half the real one."]}, "run_times": {"this_property": ["r²SCAN single point, 2 runs (14 atoms): 9 s (36 k-points) and 20 s (200 k-points) on 4 vCPUs (AMD EPYC).", "r²SCAN single point with band energies (14 atoms, 128 k-points, bands at 66 k-points): 12 s on 16 vCPUs (AMD EPYC).", "r²SCAN single point with band energies (14 atoms, 128 k-points, bands at 3 k-points): 13 s on 4 vCPUs (AMD EPYC).", "r²SCAN+SOC single point with band energies (14 atoms, 98 k-points, with a search for the band edges over many further k-points): 25 s on 16 vCPUs (AMD EPYC).", "Together these used 13 vCPU-minutes."]}}